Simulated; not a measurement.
{"material": "amorphous SiO₂/largely crystalline HfO₂ with an oxide layer of 50% Ba and 50% Mg, at 10.9×10¹⁴ cations/cm²", "family": "thinner and thicker dipole layers between amorphous silica and largely crystalline hafnia", "design": {"dopant": "Ba", "codopant": "Mg", "share": 50, "cations": 12}, "added_cations_1e14_per_cm2": {"Ba": 5.44, "Mg": 5.44}, "method": "Learned potentials made this structure. NEP89 quenched the two films, and PET-MAD relaxed them, and then, with every mass set to 25 u, melted the middle of the stack at 5000 K, held it at 3200 K for 4.5 ps, cooled it to 1400 K in 9 ps and then to 100 K, and relaxed it. r²SCAN at 500 eV (PAW, Γ point, dipole correction) then relaxed it for up to 12 steps, towards 0.12 eV/Å. Atoms tagged 0 stayed where the potentials put them, and those tagged 2 moved as one body. The undoped stacks' and crystalline oxides' values were calculated beforehand in the DFT code, with the same PAW files. A threshold shift is the vacuum step of a blank, which is the same stack with a layer of HfO₂, less this stack's. The blank's layer has as many cations as this one. What HSE06 adds to the blank is taken from a blank with eight. No cell was tested for whether bonds still join the silica to the hafnia.", "check_against_measurements": "At this dose the method failed its check. With La, Al and Y, mean shifts from the blank were 0.37 V off, where predicting no shift gives 0.29, though the three came out in the measured order. From the stack with no layer, which wasn't the check's zero, they were 0.20 V off. The measured values were interpolated or scaled from other doses, and the other elements and quantities are unchecked at this one. No measured shift was compared for Ba. Measured with Mg alone, in other stacks: −0.2 V (Ritzenthaler et al., ICICDT 2015) and −0.5 V (Sato et al., VLSI Symposium 2008), both at unknown doses.", "limits": "There is no silicon channel, gate metal or fixed charge, and the layer was put at the interface by hand. The potentials have no explicit long-range electrostatics. PET-MAD's energies favour large dipoles more than r²SCAN's do, so it probably exaggerates differences between layers. The slab's free faces can set its gap. The melt's height is fixed by an assumed volume for each oxide, which the added thickness mostly repeats.", "note": "This is one small glass. Its step scatters from glass to glass by 0.6 to 1.2 V, depending on the layer, so only the mean of many is a prediction. A state's shares are as the DFT code divides it among the atoms, and another division would give other shares.", "zero_of_the_shifts": "The blank only adds HfO₂ to HfO₂, which should shift nothing, yet its vacuum step lies 0.41 ± 0.05 V from that of the stack with no layer, for an unknown cause. So the zero of these shifts is unsure by about that much, and those from the blank were mostly more negative than the measured ones.", "threshold_shift_of_all_cells_V": {"mean": -1.386, "standard_error": 0.094, "cells": 127, "mean_from_the_stack_with_no_layer": -0.976}, "r2SCAN": {"vacuum_step_hafnia_less_silica_eV": 0.624, "slab_gap_eV": 3.35, "highest_filled_state_shares": {"Si": 0.0, "O": 0.93, "Hf": 0.04, "Ba": 0.03, "Mg": 0.0}, "lowest_empty_state_shares": {"Si": 0.23, "O": 0.67, "Hf": 0.0, "Ba": 0.08, "Mg": 0.01}, "threshold_shift_V": -1.886, "largest_force_left_eV_per_angstrom": 0.115, "dopants": {"Ba": {"effective_coordination_number": 5.39, "oxygen_bond_angstrom": 2.708, "share_of_its_oxygens_on_Si": 0.65, "share_of_its_oxygens_on_Hf": 0.45}, "Mg": {"effective_coordination_number": 4.37, "oxygen_bond_angstrom": 2.014, "share_of_its_oxygens_on_Si": 0.64, "share_of_its_oxygens_on_Hf": 0.41}}, "Si_O_Si_bridges": 40, "oxygens_on_one_Si": 16, "O_O_bonds": 0}, "structure_from_the_learned_potentials": {"cell_angstrom": [10.5, 10.5, 30.0], "elements": "Si Si O O Si O Si O Si Si O O O O O O Si O O Si O O Si O O O O O Si O O O O Si O O Si Si O O Si O Si Si O O Si Si O O O O O O Si O O O O O O O Si O O Si O Si Si O O Si O O O Hf Hf O Hf Hf O Hf Hf O O O O O O Hf O O O O O O O O O Hf Hf O O O Hf Hf O O O Hf O O O O Hf O Hf O O Hf Hf O Hf Hf Hf Hf O O O O O Hf O Hf O O O O O Hf O O O Hf Ba Ba O O Mg Mg Ba O Mg O Mg O O O Mg O Mg O Ba Ba Ba O O O", "tags": "101011110001111000100001101100000001100111100011101010011100011000010001112212221112122122111221222121121112122221211122121121211122221121211122111111111111111111111111", "positions_angstrom": [[0.299, 3.167, 15.129], [3.743, 7.962, 6.098], [7.056, 5.39, 11.74], [6.683, 7.696, 7.993], [8.19, 6.759, 11.885], [1.045, 7.562, 9.54], [6.768, 0.565, 11.846], [2.708, 5.612, 9.185], [7.82, 4.75, 7.151], [2.595, 2.684, 7.427], [5.491, 1.182, 6.264], [3.45, 9.127, 11.37], [9.452, 6.279, 12.728], [1.955, 9.591, 14.935], [4.104, 1.088, 10.402], [7.615, 5.301, 8.669], [2.109, 6.927, 8.407], [10.08, 1.79, 8.264], [5.855, 6.932, 10.272], [6.416, 6.373, 8.877], [4.412, 10.348, 8.226], [3.906, 3.559, 7.746], [4.159, 0.345, 6.69], [10.381, 1.476, 10.757], [6.039, 10.254, 13.068], [9.396, 4.462, 6.987], [4.477, 6.314, 12.353], [6.243, 10.203, 10.515], [6.806, 7.455, 6.381], [1.114, 6.364, 7.275], [6.284, 1.548, 8.761], [2.072, 2.208, 8.863], [2.573, 7.153, 5.246], [4.028, 4.717, 8.867], [5.128, 5.672, 8.214], [7.257, 7.921, 12.461], [9.92, 8.037, 9.551], [6.64, 1.864, 7.195], [7.368, 5.939, 6.125], [9.816, 2.754, 13.96], [3.087, 8.505, 15.2], [10.357, 2.752, 16.637], [9.869, 0.033, 11.471], [9.496, 8.738, 6.453], [3.752, 9.564, 5.798], [1.523, 3.654, 6.754], [2.899, 0.1, 11.01], [0.792, 1.328, 9.377], [4.731, 4.469, 10.393], [0.493, 5.216, 5.058], [6.426, 9.971, 15.697], [6.892, 3.44, 6.918], [2.455, 1.022, 12.239], [9.544, 8.254, 8.014], [1.056, 6.641, 5.683], [8.889, 7.058, 10.343], [9.77, 9.478, 10.255], [1.686, 0.011, 9.831], [3.296, 7.754, 7.662], [2.926, 1.389, 6.537], [8.011, 1.134, 6.798], [0.158, 9.959, 12.723], [5.479, 5.704, 11.302], [10.473, 7.84, 5.501], [5.292, 7.533, 5.765], [9.605, 1.288, 6.77], [10.063, 10.273, 6.388], [5.269, 0.502, 9.458], [0.107, 3.94, 6.05], [7.954, 8.522, 5.911], [10.096, 2.412, 5.661], [5.323, 10.148, 14.572], [3.822, 8.472, 16.636], [9.023, 9.464, 19.765], [1.938, 3.985, 23.125], [8.657, 0.484, 24.507], [3.303, 2.14, 16.056], [4.656, 7.49, 22.932], [3.411, 0.486, 24.517], [6.072, 2.236, 23.406], [1.742, 5.992, 17.736], [10.063, 0.456, 20.777], [3.533, 9.431, 18.378], [9.908, 3.988, 22.921], [0.829, 2.093, 21.277], [9.907, 0.487, 22.925], [4.707, 2.239, 24.883], [5.803, 9.326, 21.29], [4.656, 0.49, 22.929], [0.824, 5.736, 23.407], [8.82, 2.073, 20.752], [7.709, 7.172, 20.423], [5.353, 10.43, 18.872], [9.905, 7.487, 22.922], [1.937, 7.488, 23.127], [0.481, 9.181, 21.347], [9.955, 2.239, 24.881], [7.515, 9.237, 24.931], [7.514, 5.732, 24.936], [10.207, 9.031, 18.032], [6.071, 9.236, 23.409], [8.576, 4.385, 19.675], [5.996, 2.211, 21.204], [2.264, 2.236, 24.942], [1.838, 6.789, 19.528], [4.744, 0.541, 20.749], [3.041, 5.28, 20.104], [2.265, 9.237, 24.941], [8.91, 10.203, 16.996], [3.409, 7.486, 24.518], [7.186, 0.486, 23.115], [4.657, 3.994, 22.931], [1.936, 0.486, 23.128], [9.925, 7.721, 16.487], [0.824, 2.236, 23.41], [3.614, 7.836, 19.753], [9.485, 7.702, 20.886], [5.707, 5.71, 21.337], [9.956, 9.232, 24.881], [8.66, 7.482, 24.508], [10.158, 3.838, 20.757], [7.513, 2.234, 24.93], [5.667, 7.481, 20.37], [4.48, 4.172, 20.73], [0.823, 9.235, 23.41], [2.112, 1.856, 19.162], [7.187, 3.986, 23.116], [2.94, 0.042, 20.084], [3.587, 2.379, 20.427], [0.748, 3.49, 19.198], [7.183, 7.484, 23.123], [3.409, 3.986, 24.518], [9.955, 5.733, 24.878], [8.66, 3.983, 24.506], [0.428, 5.839, 21.158], [1.698, 2.241, 14.828], [4.706, 5.737, 24.893], [2.907, 0.721, 17.558], [2.263, 5.737, 24.938], [7.239, 2.885, 19.684], [7.557, 1.826, 18.105], [1.632, 8.684, 18.357], [4.708, 9.239, 24.887], [6.069, 5.734, 23.414], [8.791, 3.434, 11.92], [4.249, 5.542, 17.098], [5.685, 4.066, 19.124], [2.776, 3.217, 17.676], [9.417, 1.47, 17.618], [0.94, 6.572, 16.003], [8.032, 6.15, 17.995], [0.73, 4.711, 15.431], [1.073, 4.173, 17.446], [5.888, 7.214, 18.45], [6.917, 0.03, 17.541], [2.465, 7.046, 14.87], [4.353, 0.898, 14.788], [10.224, 7.208, 19.125], [5.214, 8.378, 12.223], [8.378, 0.392, 12.011], [1.471, 0.516, 13.786], [0.32, 0.69, 18.879], [8.729, 9.078, 14.578], [4.183, 2.908, 12.813], [1.75, 7.23, 12.391], [4.324, 3.616, 15.355], [6.465, 2.114, 11.901], [4.431, 8.787, 14.19]]}, "structure_after_r2SCAN": {"cell_angstrom": [10.5, 10.5, 30.0], "elements": "Si Si O O Si O Si O Si Si O O O O O O Si O O Si O O Si O O O O O Si O O O O Si O O Si Si O O Si O Si Si O O Si Si O O O O O O Si O O O O O O O Si O O Si O Si Si O O Si O O O Hf Hf O Hf Hf O Hf Hf O O O O O O Hf O O O O O O O O O Hf Hf O O O Hf Hf O O O Hf O O O O Hf O Hf O O Hf Hf O Hf Hf Hf Hf O O O O O Hf O Hf O O O O O Hf O O O Hf Ba Ba O O Mg Mg Ba O Mg O Mg O O O Mg O Mg O Ba Ba Ba O O O", "tags": "101011110001111000100001101100000001100111100011101010011100011000010001112212221112122122111221222121121112122221211122121121211122221121211122111111111111111111111111", "positions_angstrom": [[0.399, 2.69, 15.161], [3.743, 7.962, 6.098], [7.104, 5.248, 11.646], [6.683, 7.696, 7.993], [8.24, 6.589, 11.858], [1.056, 7.572, 9.524], [6.745, 0.445, 11.907], [2.703, 5.604, 9.166], [7.82, 4.75, 7.151], [2.595, 2.684, 7.427], [5.491, 1.182, 6.264], [3.486, 9.06, 11.301], [9.473, 6.012, 12.689], [1.97, 9.125, 14.645], [4.101, 1.067, 10.407], [7.615, 5.301, 8.669], [2.109, 6.927, 8.407], [10.08, 1.79, 8.264], [5.863, 6.866, 10.298], [6.416, 6.373, 8.877], [4.412, 10.348, 8.226], [3.906, 3.559, 7.746], [4.159, 0.345, 6.69], [10.389, 1.425, 10.768], [6.05, 10.014, 13.061], [9.396, 4.462, 6.987], [4.552, 6.162, 12.382], [6.25, 10.185, 10.503], [6.806, 7.455, 6.381], [1.114, 6.364, 7.275], [6.284, 1.548, 8.761], [2.072, 2.208, 8.863], [2.573, 7.153, 5.246], [4.028, 4.717, 8.867], [5.128, 5.672, 8.214], [7.332, 7.743, 12.47], [9.931, 8.024, 9.548], [6.64, 1.864, 7.195], [7.368, 5.939, 6.125], [10.093, 2.181, 13.882], [3.123, 8.101, 15.12], [10.332, 2.236, 16.605], [9.85, -0.03, 11.466], [9.496, 8.738, 6.453], [3.752, 9.564, 5.798], [1.523, 3.654, 6.754], [2.916, 0.036, 10.987], [0.798, 1.305, 9.385], [4.732, 4.403, 10.357], [0.493, 5.216, 5.058], [6.475, 9.561, 15.679], [6.892, 3.44, 6.918], [2.439, 0.902, 12.244], [9.544, 8.254, 8.014], [1.056, 6.641, 5.683], [8.958, 7.008, 10.354], [9.741, 9.479, 10.197], [1.701, -0.014, 9.792], [3.296, 7.754, 7.662], [2.926, 1.389, 6.537], [8.011, 1.134, 6.798], [0.153, 9.779, 12.65], [5.514, 5.576, 11.289], [10.473, 7.84, 5.501], [5.292, 7.533, 5.765], [9.605, 1.288, 6.77], [10.063, 10.273, 6.388], [5.273, 0.497, 9.47], [0.107, 3.94, 6.05], [7.954, 8.522, 5.911], [10.096, 2.412, 5.661], [5.36, 9.796, 14.574], [3.795, 8.137, 16.573], [8.956, 8.905, 19.821], [1.87, 3.401, 23.171], [8.59, -0.1, 24.553], [3.409, 1.702, 16.245], [4.588, 6.906, 22.977], [3.343, -0.098, 24.562], [6.004, 1.652, 23.452], [1.73, 5.476, 17.773], [9.972, -0.109, 20.839], [3.511, 8.918, 18.411], [9.84, 3.404, 22.966], [0.761, 1.518, 21.303], [9.839, -0.097, 22.97], [4.639, 1.655, 24.929], [5.743, 8.745, 21.322], [4.589, -0.094, 22.974], [0.756, 5.152, 23.452], [8.743, 1.511, 20.769], [7.695, 6.584, 20.471], [5.33, 9.919, 18.908], [9.838, 6.903, 22.967], [1.869, 6.904, 23.172], [0.429, 8.608, 21.381], [9.887, 1.655, 24.927], [7.447, 8.653, 24.976], [7.446, 5.148, 24.981], [10.185, 8.532, 18.107], [6.004, 8.652, 23.454], [8.469, 3.854, 19.75], [5.937, 1.64, 21.244], [2.196, 1.652, 24.988], [1.806, 6.262, 19.568], [4.698, -0.024, 20.815], [2.952, 4.716, 20.165], [2.197, 8.653, 24.987], [8.903, 9.73, 17.07], [3.341, 6.902, 24.564], [7.118, -0.098, 23.161], [4.589, 3.41, 22.977], [1.869, -0.098, 23.174], [9.96, 7.274, 16.485], [0.756, 1.652, 23.456], [3.632, 7.236, 19.677], [9.466, 7.115, 20.94], [5.638, 5.145, 21.36], [9.888, 8.648, 24.927], [8.592, 6.898, 24.553], [10.058, 3.266, 20.797], [7.445, 1.65, 24.976], [5.686, 6.918, 20.4], [4.394, 3.61, 20.801], [0.755, 8.651, 23.455], [2.046, 1.312, 19.251], [7.119, 3.402, 23.162], [2.907, -0.536, 20.124], [3.514, 1.807, 20.512], [0.578, 2.877, 19.19], [7.115, 6.9, 23.169], [3.341, 3.402, 24.563], [9.888, 5.149, 24.924], [8.592, 3.399, 24.552], [0.342, 5.272, 21.177], [1.864, 1.86, 14.964], [4.638, 5.153, 24.938], [2.865, 0.221, 17.619], [2.196, 5.153, 24.983], [7.153, 2.348, 19.719], [7.522, 1.358, 18.107], [1.618, 8.164, 18.365], [4.64, 8.655, 24.933], [6.002, 5.15, 23.46], [8.788, 3.267, 12.15], [4.272, 5.083, 17.284], [5.574, 3.499, 19.173], [2.732, 2.73, 17.81], [9.416, 1.016, 17.709], [0.998, 6.118, 16.031], [8.076, 5.626, 17.992], [0.729, 4.251, 15.462], [1.035, 3.668, 17.513], [5.955, 6.713, 18.462], [6.904, -0.456, 17.583], [2.496, 6.633, 14.829], [4.374, 0.511, 14.848], [10.208, 6.683, 19.147], [5.244, 8.19, 12.195], [8.368, 0.326, 12.007], [1.472, 0.278, 13.772], [0.276, 0.109, 18.938], [8.817, 8.758, 14.666], [4.139, 2.757, 13.054], [1.664, 7.319, 12.436], [4.459, 3.185, 15.561], [6.416, 1.985, 12.076], [4.481, 8.442, 14.142]]}, "run_times": ["melt and quench of 2 cells with the learned potential PET-MAD, 64 runs (168 atoms): 2,081 to 5,093 s each on 4 vCPUs (AMD EPYC, Intel Xeon).", "r²SCAN relaxation, 127 runs (168 atoms): 87 to 958 s each on 16 vCPUs (AMD EPYC, Intel Xeon).", "HSE06 single point, 4 runs (168 atoms): 447 to 773 s each on 16 vCPUs (AMD EPYC, Intel Xeon)."]}